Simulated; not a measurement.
{"material": "P-3m1 Ca(OH)₂(0001) on I4₁/amd Mo₂N(001)", "what": "A dielectric film's permittivity, and the inverse capacitance of its ideal interface, calculated in r²SCAN+rVV10", "check_against_measurements": "The interface capacitance from this method failed its check against measurements, so it is only an ideal, abrupt interface's and shouldn't be taken for a real device's. On six measured capacitors it did worse than guessing, being about 60 m²/F too low for two of amorphous Al₂O₃, for which sapphire stood in, and from 7 too low to 9 too high for the others. The permittivities were far better than guessing, but also missed the bars that were set beforehand: the static one through a few crystals with soft modes, and the electronic one narrowly.", "cell": {"method": "Both lattices are from r²SCAN+rVV10 in VASP, and the electrode is strained to fit the film. This is the pair's smallest fit, whose faces needn't be those that would grow. The learned potential PET-MAD, with D3's dispersion, relaxed 32 placings and chose the endings and how the two lie. r²SCAN+rVV10 in our DFT code then relaxed the stack to 0.01 eV/Å, within any symmetry that it nearly had, and with the electrode's last 3 Å held where that potential left it. The DFT runs have no spin. It wasn't searched for unstable modes, and nothing tests whether the two would react.", "film": {"bulk_lattice_lengths_A": [3.573, 3.573, 4.729], "atoms": 125, "thickness_between_outer_atoms_A": 23.2, "plane_at_the_interface_before_relaxing": "5 H"}, "electrode": {"bulk_lattice_lengths_A": [4.255, 4.255, 7.913], "atoms": 54, "thickness_between_outer_atoms_A": 10.3, "plane_at_the_interface_before_relaxing": "6 Mo and 3 N", "strain_in_the_plane": "+2.8% and −1.1%"}, "shortest_distance_across": "1.85 Å, from the electrode's N to the film's H"}, "with_frozen_ions": {"method": "r²SCAN+rVV10, with electrons and then holes drawn in by a charged sheet over the film. The ions are frozen.", "program": "our DFT code", "no_value": "The gate changed the filling of the film's own levels by more than our limit, which is 2% of the added carriers, with both electrons and holes. That says nothing of a real stack's leakage, since this functional's gaps are too narrow and the levels may belong to the film's cut faces."}, "bulk_crystal": {"method": "The dielectric response of the film's bulk crystal in r²SCAN+rVV10, along the film's normal, at 0 K and in a fixed cell", "program": "our DFT code", "known_error": "Against measurements, the electronic value was 5% too high on average (41 crystals). The static one was a median of 5% off (43), but up to 60% too high where a mode is soft, and over three times too high in rutile.", "warnings": ["Some of these results are doubtful; see the notes after them."], "pressure_at_this_lattice_GPa": 0.1, "static_permittivity": 4.34, "electronic_permittivity": 2.49, "notes_on_the_results": {"warnings": ["The static dielectric tensor may be off by 0.2% because a polar mode is soft. Rerun with .accuracy('high') and without any SCF tolerance, then compare the two tensors."]}}, "structure": {"about": "As relaxed above. The first 125 atoms are the film's.", "cell_in_the_plane_A": [[0.0, 6.188], [-8.932, -3.094]], "symbols": "H O Ca O H H O Ca O H H O Ca O H H O Ca O H H O Ca O H H O Ca O H H O Ca O H H O Ca O H H O Ca O H H O Ca O H H O Ca O H H O Ca O H H O Ca O H H O Ca O H H O Ca O H H O Ca O H H O Ca O H H O Ca O H H O Ca O H H O Ca O H H O Ca O H H O Ca O H H O Ca O H H O Ca O H H O Ca O H Mo N Mo Mo N Mo Mo N Mo Mo N Mo Mo N Mo Mo N Mo Mo N Mo Mo N Mo Mo N Mo Mo N Mo Mo N Mo Mo N Mo Mo N Mo Mo N Mo Mo N Mo Mo N Mo Mo N Mo Mo N Mo", "positions_A": "-5.28 1.25 40.67; -5.28 1.24 39.71; -7.07 0.21 38.58; -7.07 2.28 37.43; -7.06 2.27 36.46; -5.27 1.25 35.91; -5.28 1.24 34.95; -7.07 0.21 33.82; -7.07 2.27 32.67; -7.06 2.25 31.70; -5.25 1.26 31.16; -5.28 1.24 30.19; -7.07 0.21 29.07; -7.07 2.27 27.91; -7.04 2.21 26.95; -5.16 1.31 26.38; -5.26 1.26 25.42; -7.06 0.19 24.36; -7.08 2.23 23.18; -6.97 2.18 22.23; -4.80 1.43 21.25; -5.18 1.13 20.42; -7.07 0.08 19.65; -7.51 2.07 18.45; -7.74 2.83 17.86; -1.71 1.24 40.67; -1.71 1.24 39.71; -3.49 0.21 38.58; -3.49 2.28 37.43; -3.49 2.28 36.47; -1.70 1.24 35.91; -1.71 1.24 34.95; -3.49 0.21 33.81; -3.50 2.27 32.67; -3.47 2.28 31.70; -1.69 1.22 31.15; -1.71 1.24 30.19; -3.49 0.21 29.05; -3.50 2.27 27.90; -3.43 2.32 26.94; -1.74 1.18 26.40; -1.74 1.22 25.43; -3.50 0.21 24.25; -3.49 2.26 23.06; -3.51 2.72 22.21; -2.33 1.05 21.60; -1.96 0.96 20.71; -3.36 0.04 19.02; -3.46 2.26 18.24; -3.04 2.85 17.56; -3.49 4.34 40.67; -3.49 4.34 39.71; -5.28 3.31 38.58; -5.28 -0.82 37.43; -5.29 -0.82 36.47; -3.50 4.34 35.91; -3.50 4.34 34.95; -5.28 3.31 33.81; -5.28 -0.82 32.67; -5.31 -0.81 31.70; -3.53 4.34 31.16; -3.50 4.34 30.19; -5.28 3.30 29.05; -5.28 -0.82 27.91; -5.34 -0.77 26.95; -3.62 4.39 26.37; -3.52 4.35 25.41; -5.29 3.31 24.25; -5.29 -0.82 23.08; -5.36 -0.41 22.21; -4.00 4.62 21.28; -3.65 4.22 20.47; -5.39 3.18 19.14; -5.32 -0.86 18.22; -5.71 -0.28 17.49; -7.07 -1.85 40.67; -7.07 -1.85 39.71; -8.85 3.31 38.58; -8.85 -0.82 37.43; 0.08 2.28 36.47; -7.07 -1.86 35.91; -7.07 -1.85 34.95; 0.08 0.21 33.81; 0.08 2.28 32.67; 0.08 2.29 31.70; -7.07 -1.88 31.16; -7.07 -1.86 30.19; 0.08 0.21 29.05; 0.08 2.28 27.92; 0.09 2.28 26.96; -7.03 -1.95 26.41; -7.04 -1.88 25.45; 0.08 0.19 24.31; 0.09 2.25 23.24; -8.77 -0.83 22.28; -6.58 -1.97 21.61; -6.92 -2.01 20.71; -8.89 -3.01 20.05; 0.03 2.00 18.83; -0.01 2.28 17.90; -8.85 1.25 40.67; -8.85 1.24 39.71; -1.71 3.31 38.58; -1.71 5.37 37.43; -1.71 5.36 36.47; 0.08 4.35 35.91; 0.08 4.34 34.95; -1.71 3.31 33.81; -1.71 5.37 32.67; -1.73 5.35 31.70; 0.07 4.36 31.16; 0.08 4.34 30.20; -1.71 3.30 29.06; -1.71 5.36 27.91; -1.75 5.32 26.95; 0.05 4.35 26.44; 0.07 4.32 25.47; -1.71 3.29 24.33; -1.71 5.33 23.18; -1.80 5.33 22.22; -8.85 1.07 21.88; -8.86 1.02 20.92; -1.77 3.09 19.80; -1.37 4.92 18.38; -0.41 4.76 18.28; -2.93 0.08 6.28; -1.45 4.71 6.00; -2.83 3.06 6.33; -4.39 -1.51 8.03; -2.87 0.00 8.26; -4.38 1.56 8.15; -2.89 3.11 10.16; -4.38 4.66 10.13; -2.91 0.04 10.36; -1.41 4.68 11.97; -2.92 3.15 12.25; -1.44 1.62 12.20; -2.91 0.02 14.19; -1.43 4.70 14.03; -2.95 3.22 14.35; -4.47 -1.43 15.95; -2.95 0.12 16.31; -4.35 1.72 16.07; -8.89 0.08 6.28; -7.41 -1.48 6.00; -8.78 3.06 6.33; -1.41 1.58 8.03; -8.83 0.00 8.26; -1.41 4.66 8.15; -8.85 3.13 10.13; -1.41 1.57 10.12; -8.86 0.03 10.36; -7.37 -1.51 11.97; -8.88 -3.04 12.22; -7.39 1.60 12.21; -8.85 0.11 14.16; -7.38 -1.49 14.03; -8.86 -3.07 14.33; -1.43 1.61 15.88; -8.91 0.07 16.27; -1.49 4.75 16.12; -5.91 3.18 6.28; -4.43 1.62 6.00; -5.81 -0.04 6.33; -7.37 1.58 8.03; -5.85 3.09 8.26; -7.36 -1.53 8.15; -5.87 0.03 10.13; -7.36 1.57 10.13; -5.88 3.13 10.36; -4.38 1.58 11.98; -5.90 0.05 12.23; -4.43 -1.50 12.20; -5.91 3.10 14.19; -4.41 1.58 14.04; -5.93 0.14 14.34; -7.40 1.60 16.02; -5.90 3.19 16.32; -7.41 -1.50 16.01"}, "run_times": ["structure search with the learned potential PET-MAD and D3 (179 atoms): 524 s on 16 vCPUs (AMD EPYC).", "r²SCAN+rVV10 relaxation of the stack in our DFT code (179 atoms): 479 s on 32 vCPUs (AMD EPYC).", "r²SCAN+rVV10 gating of the stack with frozen ions in our DFT code, 2 runs (179 atoms): 587 to 660 s each on 32 vCPUs (AMD EPYC).", "r²SCAN+rVV10 dielectric response of the bulk crystal in our DFT code (5 atoms): 19 s on 16 vCPUs (AMD EPYC)."]}